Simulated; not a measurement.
{"formula": "Co9S8", "space_group": "Fm-3m", "property": "surface energy and work function", "of": {"face": "(1 0 0)", "termination": "S, with half a plane of S at 0.11 Å and 4 Co at 1.31 Å beneath it as cut"}, "method": {"name": "r²SCAN on a slab", "program": "dft"}, "notes": ["The cut isn't flat, but goes round some atoms.", "The cut breaks 12.7 Co–S (2.08 to 2.32 Å) bonds per nm², for the two new faces together.", "The slab is bare and stoichiometric. A learned potential (PET-OMat) chose its cut and starting positions, from which r²SCAN relaxed it.", "The remaining notes are on the crystal's structure and ground state.", "r²SCAN puts the magnetic metals Cr, Fe and Co too low in energy beside many of their compounds, so this crystal's energy above the hull may be too high."], "caution": "Some of these results are doubtful; see the notes after them.", "values": {"surface_energy_J_per_m2": null, "work_function_eV": null}, "structure": {"cell": {"a": 9.724}, "sites": [["Co", "4a", 0, 0, 0], ["Co", "32f", 0.3738, 0.3738, 0.3738], ["S", "8c", 0.25, 0.25, 0.25], ["S", "24e", 0.2387, 0, 0]], "relaxed_in": "r²SCAN", "starting_structure": "a measured one from the Crystallography Open Database", "slab": {"atoms": 51, "thickness_A": 14.6, "surface_cell": {"a": 6.87, "b": 6.87, "gamma": 90.0}}}, "ground_state": {"method": "r²SCAN", "program": "dft", "energy_above_hull_meV_per_atom": 50, "magnetic_order": "antiferromagnetic", "kind_of_order_is_decided_in_this_method": false}, "notes_on_the_results": {"notes": ["The slab, or the cell that it's set against, may not have kept the crystal's state of spins and orbitals. So its figures are unreliable, and none is given as a value.", "The remaining notes are on the crystal's structure and ground state.", "Its volume ends 6% smaller than in the measured structure from which it began, which is beyond the usual error.", "An atom of Co has a shortest bond of 2.32 Å, against 2.48 in the starting structure. So it may have ended in a lower spin state than the real crystal's, and then the structure, moments and gap aren't the real one's.", "Learned potentials relaxed some other structures of this formula and put them higher, and DFT didn't calculate them, so one may still be lower.", "The magnetic order is undecided, since the lowest states are too close to rank with confidence. DFT often gives a metal weak moments that the real one lacks, so this one's may not be real."], "on_the_method": {"known_error": "None applies, since it gives no value."}}, "run_times": {"this_property": ["The learned potential PET-OMat, first guess at the structure, which DFT may not use (17 atoms): 8 s on 4 vCPUs (Intel Xeon).", "The learned potential PET-OMat, screening and relaxations of candidate slabs, 4 runs: from 50 s (at most 96 atoms, 1 face) to 4.0 min (at most 96 atoms, 6 faces) on 16 vCPUs (AMD EPYC), summing to 8.4 min.", "r²SCAN relaxation in a fixed cell, 4 runs (spin-polarised, cell with vacuum): from 3.9 min (34 atoms, 36 k-points, 10 steps) to 28 min (68 atoms, 24 k-points, 12 steps) on 16 vCPUs (AMD EPYC), summing to 65 min.", "r²SCAN single point, 8 runs (spin-polarised): from 2.0 min (17 atoms, 896 k-points) to 11 min (34 atoms, 480 k-points) on 16 vCPUs (AMD EPYC), summing to 41 min.", "Together these used 31 vCPU-hours.", "These runs were for 4 cuts of its faces together."]}}